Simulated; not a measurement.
{"formula": "CsCa(CO3)F", "space_group": "P-62m", "property": "dielectric response", "method": {"name": "r²SCAN perturbation theory, at 0 K", "program": "dft", "known_error": "In our tests against measurements, in r²SCAN, electronic permittivities of main-group and closed-shell compounds were typically 4% too high (65 crystals), and static ones under 20 were 4% off (85, mostly measured at room temperature)."}, "notes": ["The indices and the reflectance, at normal incidence, hold well below the gap and above the vibrations, and the polarisability is by Clausius and Mossotti's relation. A single permittivity is a mean over directions, and the single index and the reflectance follow from the mean electronic permittivity. The principal indices are listed lowest first, and the birefringence is their spread.", "Tensors have x along a and y in the plane of a and b, and a Born tensor is that of the atom at its site's listed position, with a row for each direction of the field. An element's sites are numbered in the structure's order.", "The listed frequencies are harmonic, at Γ and transverse, with each degenerate set given once. Stability away from Γ wasn't calculated.", "The static permittivity is for a cell that keeps its shape, so it leaves out any part from a piezoelectric strain.", "The remaining notes are on the crystal's structure and ground state.", "The gap in r²SCAN is typically 20 to 30% too narrow, by our tests."], "values": {"static_permittivity": 6.56, "electronic_permittivity": 2.5, "ionic_permittivity": 4.07, "refractive_index": 1.58, "principal_refractive_indices": [1.51, 1.613, 1.613], "birefringence": 0.104, "reflectance_below_the_gap": 0.05, "electronic_polarisability_Å3_per_formula_unit": 8.98, "static_permittivity_tensor": [[7.07, 0, 0], [0, 7.07, 0], [0, 0, 5.55]], "electronic_permittivity_tensor": [[2.6, 0, 0], [0, 2.6, 0], [0, 0, 2.28]], "born_charges_e": [{"site": "Cs", "mean": 1.36, "tensor": [[1.3, 0, 0], [0, 1.29, 0], [0, 0, 1.47]]}, {"site": "Ca", "mean": 2.45, "tensor": [[2.48, 0, 0], [0, 2.51, 0], [0, 0, 2.36]]}, {"site": "C1", "mean": 2.19, "tensor": [[3.19, 0, 0], [0, 3.19, 0], [0, 0, 0.19]]}, {"site": "C2", "mean": 2.13, "tensor": [[3.12, 0.04, 0], [-0.04, 3.12, 0], [0, 0, 0.14]]}, {"site": "O1", "mean": -1.62, "tensor": [[-2.76, 0, 0], [0, -1.2, 0], [0, 0, -0.91]]}, {"site": "O2", "mean": -1.54, "tensor": [[-1.59, -0.38, 0], [-0.33, -2.29, 0], [0, 0, -0.72]]}, {"site": "F", "mean": -1.26, "tensor": [[-1.16, 0, 0], [0, -0.98, 0], [0, 0, -1.64]]}], "infrared_active_frequencies_cm-1": [78, 98, 114, 128, 147, 156, 169, 200, 215, 235, 251, 334, 692, 709, 718, 844, 860, 1434, 1473, 1496], "permittivity_that_each_adds": [0.0, 0.73, 0.18, 0.14, 0.05, 0.37, 0.53, 0.01, 0.0, 0.37, 1.14, 0.33, 0.0, 0.01, 0.0, 0.0, 0.0, 0.18, 0.0, 0.02], "other_optical_frequencies_cm-1": [64, 75, 76, 102, 132, 137, 141, 148, 155, 179, 192, 214, 215, 258, 266, 334, 844, 1072, 1073, 1118], "highest_polar_longitudinal_frequency_cm-1": 1531}, "structure": {"cell": {"a": 9.282, "c": 4.549}, "sites": [["Cs", "3f", 0.279, 0, 0], ["Ca", "3g", 0.6135, 0, 0.5], ["C", "1b", 0, 0, 0.5], ["C", "2d", "1/3", "2/3", 0.5], ["O", "3g", 0.8614, 0, 0.5], ["O", "6k", 0.2068, 0.5183, 0.5], ["F", "3f", 0.6158, 0, 0]], "relaxed_in": "r²SCAN", "starting_structure": "a measured one from the Crystallography Open Database"}, "ground_state": {"method": "r²SCAN", "program": "dft", "energy_above_hull_meV_per_atom": 0, "magnetic_order": "none"}, "notes_on_the_results": {"notes": ["Of the 4.07 that the ions add to the mean permittivity, 1.14 comes from the vibration at 251 cm⁻¹ (kinetic energy 66% Ca and 28% O), 0.73 from that at 98 cm⁻¹ (42% Cs, 19% Ca, 17% O and 17% F) and 0.53 from that at 169 cm⁻¹ (47% O, 30% Ca and 13% C). The polar vibrations' mean frequency, weighted by what each adds and taken over inverse squares, is 158 cm⁻¹.", "The lowest optical vibration's kinetic energy is 96% Cs, and the highest one's 72% C and 27% O."]}, "run_times": {"this_property": ["r²SCAN DFPT Γ-point phonons, permittivity and Born charges with their ground state (21 atoms, 45 k-points, further k-points of its own for the field's response): 42 s on 16 vCPUs (AMD EPYC)."]}}